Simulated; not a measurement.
{"formula": "Fe4Rh2GaSi", "space_group": "P-4m2", "property": "orbital make-up of the electronic states", "method": {"name": "r²SCAN, with Löwdin's projections of the states", "program": "our DFT code", "known_error": "In our tests on 61 crystals, our DFT code and VASP agreed within 0.05 eV on a centre and 1 point on a share nine times in ten, but another choice of orbitals often changes a share by 10 to 60% of itself, and typically moves a centre by 0.1 eV, or by 0.3 for an early metal's d and 0.7 for a metal's p."}, "notes": ["Our DFT code projects the states on free atoms' orbitals, made orthogonal by Löwdin's method, and our own script averages over energy, so counts and shares are approximate.", "A shell's centre is the mean energy of the middle 80% of its filled states, over all its element's atoms, and its marks are the means around their 10% and 90% points. Its count includes its share of the bonds, so a formally empty shell has one too.", "Energies are from the Fermi level, and states are counted down to −12 eV, or −17 for Ga 4s, Ga 4p and Si 3p. A shell may have gaps between its marks, so its centre is a mean and needn't be a level. Weight in a distant band can pull a mark far out, and the centre too.", "Densities of states are of both spins, and are converged to about 5%, except beside narrow peaks and in dips. Those at the Fermi level are averaged over about 0.1 eV, so beside a steep edge they take in its tail.", "The rest of the states lies in shells that aren't named, such as most elements' outer s, or in no orbital, as between the atoms. Most metals' empty p shells aren't projected on, so their neighbours' counts and shares take in part of that weight.", "The remaining notes are on the crystal's structure and ground state.", "r²SCAN puts the magnetic metals Cr, Fe and Co too low in energy beside many of their compounds, so one that has been made can seem unstable, most of all where that element is among its competing phases.", "r²SCAN can give a metal moments that are too large, or that the real one lacks, and can choose the wrong order."], "values": {"filled_shells": {"Fe 3d": {"electrons_per_atom": 6.8, "centre_eV": -2.61, "lower_mark_eV": -4.9, "upper_mark_eV": -0.7}, "Rh 4d": {"electrons_per_atom": 8.4, "centre_eV": -3.42, "lower_mark_eV": -5.7, "upper_mark_eV": -1.2}, "Ga 4s": {"electrons_per_atom": 1.2, "centre_eV": -7.82, "lower_mark_eV": -9.1, "upper_mark_eV": -3.2}, "Ga 4p": {"electrons_per_atom": 2.6, "centre_eV": -4.02, "lower_mark_eV": -6.6, "upper_mark_eV": -1.4}, "Si 3p": {"electrons_per_atom": 3.0, "centre_eV": -4.7, "lower_mark_eV": -6.6, "upper_mark_eV": -1.6}}, "states_at_the_fermi_level_per_eV_per_atom": 0.6, "mean_states_per_eV_per_atom_in_ranges_from_the_fermi_level": {"−1.5 to 0 eV": 0.86, "−0.3 to 0 eV": 0.63, "0 to 0.3 eV": 0.52, "0 to 1.5 eV": 0.58}, "shares_at_the_fermi_level_percent": {"Fe 3d": 56, "Rh 4d": 24, "Si 3p": 5, "Ga 4p": 5, "the rest": 10}, "states_at_the_fermi_level_per_eV_per_atom_of_its_element": {"Fe 3d": 0.67, "Rh 4d": 0.58, "Ga 4s": 0.022, "Ga 4p": 0.24, "Si 3p": 0.25}}, "structure": {"cell": {"a": 4.119, "c": 5.832}, "sites": [["Fe", "1a", 0, 0, 0], ["Fe", "1c", 0.5, 0.5, 0.5], ["Fe", "2g", 0, 0.5, 0.2555], ["Rh", "2g", 0, 0.5, 0.7413], ["Ga", "1b", 0.5, 0.5, 0], ["Si", "1d", 0, 0, 0.5]], "relaxed_in": "r²SCAN", "starting_structure": "a calculated one from the Open Quantum Materials Database"}, "ground_state": {"method": "r²SCAN", "program": "our DFT code", "energy_above_hull_meV_per_atom": 66, "magnetic_order": "ferromagnetic"}, "notes_on_the_results": {"notes": ["Within 1.5 eV of the Fermi level the density of states, per eV and atom and averaged over about 0.1 eV, is highest (1.21) at +1.40 eV. Within 1.5 eV of the Fermi level it is lowest (0.22) at +0.50 eV."]}, "run_times": {"this_property": ["Our DFT code, r²SCAN single point with density of states (8 atoms, 486 k-points, 2,816-point k-mesh for the density of states, spin-polarised): 59 s on 16 vCPUs (AMD EPYC)."]}}